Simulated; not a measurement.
{"formula": "YZnPO", "space_group": "P4/nmm", "property": "refractive index and optical absorption", "method": {"name": "r²SCAN by independent particles, moved to HSE06's gap, without excitons, local fields, phonons or spin–orbit coupling", "program": "dft", "known_error": "In our tests on 54 crystals with direct gaps over 1.2 eV, it missed the refractive index measured below the gap by 3% on average, while Abbe numbers were about a quarter too high, and absorption near the edge was often only half the measured."}, "notes": ["The onsets share the error of HSE06's gap. In our tests on 150 semiconductors to which it gave 1 to 4 eV, HSE06 missed the measured gap by 0.3 eV on average, and was up to about 1 eV too narrow in ionic ones.", "The remaining notes are on the crystal's structure and ground state.", "The gap in r²SCAN is typically 20 to 30% too narrow, by our tests."], "caution": "Some of these results are doubtful; see the notes after them.", "structure": {"origin_choice": 2, "cell": {"a": 3.882, "c": 8.668}, "sites": [["Y", "2c", 0.25, 0.25, 0.3727], ["Zn", "2a", 0.75, 0.25, 0], ["P", "2c", 0.25, 0.25, 0.8266], ["O", "2b", 0.75, 0.25, 0.5]], "relaxed_in": "r²SCAN", "starting_structure": "a calculated one from the Alexandria database"}, "values": {"refractive_index_at_long_wavelengths": 2.84, "electronic_permittivity": 8.07, "refractive_index_at_589_nm": 3.09, "refractive_index_at_589_nm_by_polarisation": {"across c": 3.17, "along c": 2.91}, "birefringence_at_long_wavelengths": 0.177, "birefringence_at_589_nm": 0.259, "abbe_number": null, "onset_of_direct_absorption_at_1_per_μm_eV": 3.19, "onset_above_band_gap_eV": 1.16, "onset_of_direct_absorption_at_10_per_μm_eV": 3.49, "direct_absorption_at_589_nm_per_μm": 0.012, "efficiency_of_an_ideal_solar_cell_0.5_μm_thick_by_direct_absorption_percent": 3.4}, "ground_state": {"method": "r²SCAN", "program": "dft", "energy_above_hull_meV_per_atom": 37, "magnetic_order": "none"}, "notes_on_the_results": {"notes": ["Every transition is moved up by 0.41 eV, which makes the least direct gap 2.03 eV, as in HSE06. That is also its band gap.", "The transition across r²SCAN's least direct gap, at Γ, is forbidden or nearly so: its Kane energy 2|p|²/m is under 0.01 eV. The first transition at that point whose mean Kane energy is 1 eV or more lies 1.14 eV higher.", "Direct absorption that is under 1 per μm, but can still matter in a thick piece, begins at the least direct gap of 2.03 eV.", "Some polarisation reaches 1 per μm at 3.18 eV, and at 3.51 eV all of them do, a spread of 0.32 eV. By axis, it is first reached at 3.18 eV across c and 3.51 eV along c.", "Up to 9 eV, the mean ε₂, smoothed by 0.1 eV, has peaks of 9.2 at 3.7 eV and 22 at 4.9 eV.", "Light of 589 nm lies above the direct gap, so the index there is the real part of a complex one, which we haven't tested and which can change fast with the wavelength. The mean index rises by 0.2124 from 656 to 486 nm, for an Abbe number of 9.8, which doesn't count, since the crystal absorbs at or near those wavelengths.", "Sunlight (AM1.5G) offers 13.9 mA/cm² above the band gap of 2.03 eV, of which a film 500 nm thick on a mirror, with no reflection at its front, absorbs 2.2. With only the radiative loss of a perfect absorber with that gap, a film's efficiency would be 3.4%.", "The remaining notes are on the crystal's structure and ground state.", "The crystal lies 37 meV per atom above another structure of this formula, one from the Materials Project in space group R-3m."]}, "run_times": {"this_property": ["HSE06 single point with band energies (8 atoms, 72 k-points, bands at 1 k-point): 9 s on 16 vCPUs (AMD EPYC).", "r²SCAN single point with independent-particle optics (8 atoms, 128 k-points, 72 bands, k·p interpolation between the k-points): 42 s on 4 vCPUs (AMD EPYC).", "r²SCAN single point with independent-particle optics (8 atoms, 128 k-points, 1 k-point for the optics, 23 empty bands): 13 s on 4 vCPUs (Intel Xeon).", "Together these used 6.1 vCPU-minutes."]}}